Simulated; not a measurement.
{"series": "on several surfaces: SnBr₄ binds at X–H and loses Br as HBr", "what_changes": "the surface", "about": "These values are gathered from the members' own records, and the series may have further members that aren't given here. A pair of members is compared in the methods that have both. The methods disagree on it if two put it in opposite orders, each by more than any stated margin, and it's otherwise too close to tell if one is within that margin. Signs are counted likewise. A percentage is null where the mean size is within the margin. Agreement between methods doesn't show that they're right.", "quantities": [{"quantity": "the barrier from the lowest earlier minimum on the surface to the saddle, in eV", "methods_and_checks": [{"for": ["Si(100)-(2×1), with one H on each dimer atom"], "about": "Plane-wave PAW DFT on slabs in VASP 6.6.1, with no zero-point terms. A learned potential proposed the structures, r²SCAN+rVV10 converged them, and any other method is a single point on those. This sort of step hasn't been checked against measurements. Where 17 of our saddles' energies from the gas were set against experiments, mostly for small molecules on silicon and metals, r²SCAN+rVV10 was off by 0.38 eV on average (70% of their mean size), and too low in 16. On the same structures the error was 0.30 eV (55%) in rev-vdW-DF2, 0.28 eV (51%) in RPBE. These checks, and any counts of repeated searches, are from calculations in our DFT code, another code. On our DFT code's structures for 81 cases, VASP's barriers and energies differed from that code's by a mean 0.016 eV in r²SCAN+rVV10 (1.4% of their mean size), by 0.009 eV or less in HSE06-D3(BJ) and RPBE (under 1%), and by 0.031 eV in rev-vdW-DF2 (3%). In the 38 quickest of 64 cases that were repeated whole, r²SCAN+rVV10's values differed by a median 0.013 eV (1%). But three of those searches ended with another path or site, and had values up to fourfold, or 1.5 eV, apart. RPBE has no dispersion term, so can put a state that dispersion binds, as it does a large adsorbed molecule, far too high. The methods' agreement is therefore also counted without it."}, {"for": ["amorphous InGaZnO₄ with 6.9 OH per nm²", "hydroxylated monoclinic HfO₂(-111), with 2.3 terminal OH and 2.3 bridging OH per nm²", "hydroxylated α-Al₂O₃(0001), with 15.3 bridging OH per nm²"], "about": "Plane-wave PAW DFT on slabs in VASP 6.6.1, with no zero-point terms. A learned potential proposed the structures, r²SCAN+rVV10 converged them, and any other method is a single point on those. This sort of step missed our check against measurements. Against 4 measured apparent activation energies, of silanes with silica's OH and of water with Al–CH₃, with zero-point terms added, r²SCAN+rVV10 was off by 0.27 eV on average (31% of their mean size), and too low in 2. On the same structures the error was 0.26 eV (30%) in HSE06-D3(BJ), 0.28 eV (33%) in rev-vdW-DF2, 0.48 eV (56%) in RPBE. Of 5 differences over 0.3 eV between those cases, r²SCAN+rVV10 had the right sign in 3, and was off by 0.45 eV (55%) on average. One reference was measured in supercritical CO₂, and one is our slope through two measured rates. No barrier of a metal precursor, or on a nitride, was checked. As a rough test of energies, one molecule's ligand exchanges in r²SCAN+rVV10 released this share of a whole cycle's measured heat, which includes the film's condensation: 72% for Al₂O₃. These checks, and any counts of repeated searches, are from calculations in our DFT code, another code. On our DFT code's structures for 81 cases, VASP's barriers and energies differed from that code's by a mean 0.016 eV in r²SCAN+rVV10 (1.4% of their mean size), by 0.009 eV or less in HSE06-D3(BJ) and RPBE (under 1%), and by 0.031 eV in rev-vdW-DF2 (3%). In the 38 quickest of 64 cases that were repeated whole, r²SCAN+rVV10's values differed by a median 0.013 eV (1%). But three of those searches ended with another path or site, and had values up to fourfold, or 1.5 eV, apart. RPBE has no dispersion term, so can put a state that dispersion binds, as it does a large adsorbed molecule, far too high. The methods' agreement is therefore also counted without it."}, {"for": ["α-cristobalite SiO₂(101) with 4.9 single silanols per nm²"], "about": "Plane-wave PAW DFT on slabs in VASP 6.6.1, with no zero-point terms. A learned potential proposed the structures, r²SCAN+rVV10 converged them, and any other method is a single point on those. This sort of step missed our check against measurements. Against 4 measured apparent activation energies, of silanes with silica's OH and of water with Al–CH₃, with zero-point terms added, r²SCAN+rVV10 was off by 0.27 eV on average (31% of their mean size), and too low in 2. On the same structures the error was 0.26 eV (30%) in HSE06-D3(BJ), 0.28 eV (33%) in rev-vdW-DF2, 0.48 eV (56%) in RPBE. Of 5 differences over 0.3 eV between those cases, r²SCAN+rVV10 had the right sign in 3, and was off by 0.45 eV (55%) on average. One reference was measured in supercritical CO₂, and one is our slope through two measured rates. No barrier of a metal precursor, or on a nitride, was checked. As a rough test of energies, one molecule's ligand exchanges in r²SCAN+rVV10 released this share of a whole cycle's measured heat, which includes the film's condensation: 72% for Al₂O₃. These checks, and any counts of repeated searches, are from calculations in our DFT code, another code. On our DFT code's structures for 81 cases, VASP's barriers and energies differed from that code's by a mean 0.016 eV in r²SCAN+rVV10 (1.4% of their mean size), by 0.009 eV or less in HSE06-D3(BJ) and RPBE (under 1%), and by 0.031 eV in rev-vdW-DF2 (3%). In the 38 quickest of 64 cases that were repeated whole, r²SCAN+rVV10's values differed by a median 0.013 eV (1%). But three of those searches ended with another path or site, and had values up to fourfold, or 1.5 eV, apart. RPBE has no dispersion term, so can put a state that dispersion binds, as it does a large adsorbed molecule, far too high. The methods' agreement is therefore also counted without it. A value “on a cluster” is a hybrid's on the slab, corrected to the named method on a cluster that is cut from it, and so isn't independent of that hybrid's."}], "members": [{"member": "Si(100)-(2×1), with one H on each dimer atom", "note": "Its value was withheld."}, {"member": "amorphous InGaZnO₄ with 6.9 OH per nm²", "note": "The path rises with no saddle."}, {"member": "hydroxylated monoclinic HfO₂(-111), with 2.3 terminal OH and 2.3 bridging OH per nm²", "note": "Its own record lists a doubt. Its barrier is out of a deeper well, in which a ligand has passed to the surface.", "r²SCAN+rVV10": 1.16, "HSE06-D3(BJ)": 1.2, "rev-vdW-DF2": 1.03, "RPBE": 1.36}, {"member": "hydroxylated α-Al₂O₃(0001), with 15.3 bridging OH per nm²", "note": "Only a part of the step has a saddle."}, {"member": "α-cristobalite SiO₂(101) with 4.9 single silanols per nm²", "r²SCAN+rVV10": 0.77, "HSE06-D3(BJ)": 0.86, "rev-vdW-DF2": 0.77, "RPBE": 1.14, "ωB97M-V on a cluster": 0.97}], "agreement": {"margin": 0.03, "all methods but RPBE and ωB97M-V on a cluster": {"on_each_member's_sign": {"agree": 2, "disagree": 0}, "on_each_pair's_order": {"agree": 1, "disagree": 0}}, "all methods": {"on_each_member's_sign": {"agree": 2, "disagree": 0}, "on_each_pair's_order": {"agree": 1, "disagree": 0}}, "HSE06-D3(BJ) against r²SCAN+rVV10": {"on_each_member's_sign": {"agree": 2, "disagree": 0}, "on_each_pair's_order": {"agree": 1, "disagree": 0}, "mean_difference": 0.065, "mean_absolute_difference_as_percent_of_the_mean_size": 6.7, "mean_absolute_difference_in_changes_between_members_as_percent_of_their_mean_size": 12.8}, "rev-vdW-DF2 against r²SCAN+rVV10": {"on_each_member's_sign": {"agree": 2, "disagree": 0}, "on_each_pair's_order": {"agree": 1, "disagree": 0}, "mean_difference": -0.065, "mean_absolute_difference_as_percent_of_the_mean_size": 6.7, "mean_absolute_difference_in_changes_between_members_as_percent_of_their_mean_size": 33.3}, "RPBE against r²SCAN+rVV10": {"on_each_member's_sign": {"agree": 2, "disagree": 0}, "on_each_pair's_order": {"agree": 1, "disagree": 0}, "mean_difference": 0.285, "mean_absolute_difference_as_percent_of_the_mean_size": 29.5, "mean_absolute_difference_in_changes_between_members_as_percent_of_their_mean_size": 43.6}}}, {"quantity": "the largest rise on the whole way from the reactants to the products, any desorption included, in eV", "methods_and_checks": [{"for": ["Si(100)-(2×1), with one H on each dimer atom"], "about": "Plane-wave PAW DFT on slabs in VASP 6.6.1, with no zero-point terms. A learned potential proposed the structures, r²SCAN+rVV10 converged them, and any other method is a single point on those. This sort of step hasn't been checked against measurements. Where 17 of our saddles' energies from the gas were set against experiments, mostly for small molecules on silicon and metals, r²SCAN+rVV10 was off by 0.38 eV on average (70% of their mean size), and too low in 16. On the same structures the error was 0.30 eV (55%) in rev-vdW-DF2, 0.28 eV (51%) in RPBE. These checks, and any counts of repeated searches, are from calculations in our DFT code, another code. On our DFT code's structures for 81 cases, VASP's barriers and energies differed from that code's by a mean 0.016 eV in r²SCAN+rVV10 (1.4% of their mean size), by 0.009 eV or less in HSE06-D3(BJ) and RPBE (under 1%), and by 0.031 eV in rev-vdW-DF2 (3%). In the 38 quickest of 64 cases that were repeated whole, r²SCAN+rVV10's values differed by a median 0.013 eV (1%). But three of those searches ended with another path or site, and had values up to fourfold, or 1.5 eV, apart. RPBE has no dispersion term, so can put a state that dispersion binds, as it does a large adsorbed molecule, far too high. The methods' agreement is therefore also counted without it."}, {"for": ["amorphous InGaZnO₄ with 6.9 OH per nm²", "hydroxylated monoclinic HfO₂(-111), with 2.3 terminal OH and 2.3 bridging OH per nm²", "hydroxylated α-Al₂O₃(0001), with 15.3 bridging OH per nm²"], "about": "Plane-wave PAW DFT on slabs in VASP 6.6.1, with no zero-point terms. A learned potential proposed the structures, r²SCAN+rVV10 converged them, and any other method is a single point on those. This sort of step missed our check against measurements. Against 4 measured apparent activation energies, of silanes with silica's OH and of water with Al–CH₃, with zero-point terms added, r²SCAN+rVV10 was off by 0.27 eV on average (31% of their mean size), and too low in 2. On the same structures the error was 0.26 eV (30%) in HSE06-D3(BJ), 0.28 eV (33%) in rev-vdW-DF2, 0.48 eV (56%) in RPBE. Of 5 differences over 0.3 eV between those cases, r²SCAN+rVV10 had the right sign in 3, and was off by 0.45 eV (55%) on average. One reference was measured in supercritical CO₂, and one is our slope through two measured rates. No barrier of a metal precursor, or on a nitride, was checked. As a rough test of energies, one molecule's ligand exchanges in r²SCAN+rVV10 released this share of a whole cycle's measured heat, which includes the film's condensation: 72% for Al₂O₃. These checks, and any counts of repeated searches, are from calculations in our DFT code, another code. On our DFT code's structures for 81 cases, VASP's barriers and energies differed from that code's by a mean 0.016 eV in r²SCAN+rVV10 (1.4% of their mean size), by 0.009 eV or less in HSE06-D3(BJ) and RPBE (under 1%), and by 0.031 eV in rev-vdW-DF2 (3%). In the 38 quickest of 64 cases that were repeated whole, r²SCAN+rVV10's values differed by a median 0.013 eV (1%). But three of those searches ended with another path or site, and had values up to fourfold, or 1.5 eV, apart. RPBE has no dispersion term, so can put a state that dispersion binds, as it does a large adsorbed molecule, far too high. The methods' agreement is therefore also counted without it."}, {"for": ["α-cristobalite SiO₂(101) with 4.9 single silanols per nm²"], "about": "Plane-wave PAW DFT on slabs in VASP 6.6.1, with no zero-point terms. A learned potential proposed the structures, r²SCAN+rVV10 converged them, and any other method is a single point on those. This sort of step missed our check against measurements. Against 4 measured apparent activation energies, of silanes with silica's OH and of water with Al–CH₃, with zero-point terms added, r²SCAN+rVV10 was off by 0.27 eV on average (31% of their mean size), and too low in 2. On the same structures the error was 0.26 eV (30%) in HSE06-D3(BJ), 0.28 eV (33%) in rev-vdW-DF2, 0.48 eV (56%) in RPBE. Of 5 differences over 0.3 eV between those cases, r²SCAN+rVV10 had the right sign in 3, and was off by 0.45 eV (55%) on average. One reference was measured in supercritical CO₂, and one is our slope through two measured rates. No barrier of a metal precursor, or on a nitride, was checked. As a rough test of energies, one molecule's ligand exchanges in r²SCAN+rVV10 released this share of a whole cycle's measured heat, which includes the film's condensation: 72% for Al₂O₃. These checks, and any counts of repeated searches, are from calculations in our DFT code, another code. On our DFT code's structures for 81 cases, VASP's barriers and energies differed from that code's by a mean 0.016 eV in r²SCAN+rVV10 (1.4% of their mean size), by 0.009 eV or less in HSE06-D3(BJ) and RPBE (under 1%), and by 0.031 eV in rev-vdW-DF2 (3%). In the 38 quickest of 64 cases that were repeated whole, r²SCAN+rVV10's values differed by a median 0.013 eV (1%). But three of those searches ended with another path or site, and had values up to fourfold, or 1.5 eV, apart. RPBE has no dispersion term, so can put a state that dispersion binds, as it does a large adsorbed molecule, far too high. The methods' agreement is therefore also counted without it. A value “on a cluster” is a hybrid's on the slab, corrected to the named method on a cluster that is cut from it, and so isn't independent of that hybrid's."}], "members": [{"member": "Si(100)-(2×1), with one H on each dimer atom", "note": "Its value was withheld."}, {"member": "amorphous InGaZnO₄ with 6.9 OH per nm²", "note": "No saddle was found. Its own record lists a doubt. Its path starts with one bond already parted, for which no saddle was located. A deeper minimum, in which a bond had already parted, isn't counted. It lies at whichever site of one amorphous patch its own search chose, so a difference from another member can be that of their sites.", "r²SCAN+rVV10": 1.33, "HSE06-D3(BJ)": 1.34, "rev-vdW-DF2": 1.17, "RPBE": 0.75}, {"member": "hydroxylated monoclinic HfO₂(-111), with 2.3 terminal OH and 2.3 bridging OH per nm²", "note": "Its own record lists a doubt. Its barrier is out of a deeper well, in which a ligand has passed to the surface.", "r²SCAN+rVV10": 1.53, "HSE06-D3(BJ)": 1.62, "rev-vdW-DF2": 1.35, "RPBE": 1.44}, {"member": "hydroxylated α-Al₂O₃(0001), with 15.3 bridging OH per nm²", "note": "Its own record lists a doubt. Its largest rise ends at a product far above its lowest.", "r²SCAN+rVV10": 1.28, "HSE06-D3(BJ)": 1.28, "rev-vdW-DF2": 1.31, "RPBE": 1.35}, {"member": "α-cristobalite SiO₂(101) with 4.9 single silanols per nm²", "r²SCAN+rVV10": 1.09, "HSE06-D3(BJ)": 1.08, "rev-vdW-DF2": 1.03, "RPBE": 1.46, "ωB97M-V on a cluster": 1.04}], "agreement": {"margin": 0.03, "all methods but RPBE and ωB97M-V on a cluster": {"on_each_member's_sign": {"agree": 4, "disagree": 0}, "on_each_pair's_order": {"agree": 5, "disagree": 1}}, "all methods": {"on_each_member's_sign": {"agree": 4, "disagree": 0}, "on_each_pair's_order": {"agree": 2, "disagree": 3, "too_close_to_tell": 1}}, "HSE06-D3(BJ) against r²SCAN+rVV10": {"on_each_member's_sign": {"agree": 4, "disagree": 0}, "on_each_pair's_order": {"agree": 6, "disagree": 0}, "mean_difference": 0.0225, "mean_absolute_difference_as_percent_of_the_mean_size": 2.1, "mean_absolute_difference_in_changes_between_members_as_percent_of_their_mean_size": 22.6}, "rev-vdW-DF2 against r²SCAN+rVV10": {"on_each_member's_sign": {"agree": 4, "disagree": 0}, "on_each_pair's_order": {"agree": 5, "disagree": 1}, "mean_difference": -0.0925, "mean_absolute_difference_as_percent_of_the_mean_size": 8.2, "mean_absolute_difference_in_changes_between_members_as_percent_of_their_mean_size": 53.3}, "RPBE against r²SCAN+rVV10": {"on_each_member's_sign": {"agree": 4, "disagree": 0}, "on_each_pair's_order": {"agree": 2, "disagree": 3, "too_close_to_tell": 1}, "mean_difference": -0.0575, "mean_absolute_difference_as_percent_of_the_mean_size": 21.2, "mean_absolute_difference_in_changes_between_members_as_percent_of_their_mean_size": 219.7}}}, {"quantity": "the saddle's energy from the gas, in eV", "methods_and_checks": [{"for": ["Si(100)-(2×1), with one H on each dimer atom"], "about": "Plane-wave PAW DFT on slabs in VASP 6.6.1, with no zero-point terms. A learned potential proposed the structures, r²SCAN+rVV10 converged them, and any other method is a single point on those. This sort of step hasn't been checked against measurements. Where 17 of our saddles' energies from the gas were set against experiments, mostly for small molecules on silicon and metals, r²SCAN+rVV10 was off by 0.38 eV on average (70% of their mean size), and too low in 16. On the same structures the error was 0.30 eV (55%) in rev-vdW-DF2, 0.28 eV (51%) in RPBE. These checks, and any counts of repeated searches, are from calculations in our DFT code, another code. On our DFT code's structures for 81 cases, VASP's barriers and energies differed from that code's by a mean 0.016 eV in r²SCAN+rVV10 (1.4% of their mean size), by 0.009 eV or less in HSE06-D3(BJ) and RPBE (under 1%), and by 0.031 eV in rev-vdW-DF2 (3%). In the 38 quickest of 64 cases that were repeated whole, r²SCAN+rVV10's values differed by a median 0.013 eV (1%). But three of those searches ended with another path or site, and had values up to fourfold, or 1.5 eV, apart. RPBE has no dispersion term, so can put a state that dispersion binds, as it does a large adsorbed molecule, far too high. The methods' agreement is therefore also counted without it."}, {"for": ["amorphous InGaZnO₄ with 6.9 OH per nm²", "hydroxylated monoclinic HfO₂(-111), with 2.3 terminal OH and 2.3 bridging OH per nm²", "hydroxylated α-Al₂O₃(0001), with 15.3 bridging OH per nm²"], "about": "Plane-wave PAW DFT on slabs in VASP 6.6.1, with no zero-point terms. A learned potential proposed the structures, r²SCAN+rVV10 converged them, and any other method is a single point on those. This sort of step missed our check against measurements. Against 4 measured apparent activation energies, of silanes with silica's OH and of water with Al–CH₃, with zero-point terms added, r²SCAN+rVV10 was off by 0.27 eV on average (31% of their mean size), and too low in 2. On the same structures the error was 0.26 eV (30%) in HSE06-D3(BJ), 0.28 eV (33%) in rev-vdW-DF2, 0.48 eV (56%) in RPBE. Of 5 differences over 0.3 eV between those cases, r²SCAN+rVV10 had the right sign in 3, and was off by 0.45 eV (55%) on average. One reference was measured in supercritical CO₂, and one is our slope through two measured rates. No barrier of a metal precursor, or on a nitride, was checked. As a rough test of energies, one molecule's ligand exchanges in r²SCAN+rVV10 released this share of a whole cycle's measured heat, which includes the film's condensation: 72% for Al₂O₃. These checks, and any counts of repeated searches, are from calculations in our DFT code, another code. On our DFT code's structures for 81 cases, VASP's barriers and energies differed from that code's by a mean 0.016 eV in r²SCAN+rVV10 (1.4% of their mean size), by 0.009 eV or less in HSE06-D3(BJ) and RPBE (under 1%), and by 0.031 eV in rev-vdW-DF2 (3%). In the 38 quickest of 64 cases that were repeated whole, r²SCAN+rVV10's values differed by a median 0.013 eV (1%). But three of those searches ended with another path or site, and had values up to fourfold, or 1.5 eV, apart. RPBE has no dispersion term, so can put a state that dispersion binds, as it does a large adsorbed molecule, far too high. The methods' agreement is therefore also counted without it."}, {"for": ["α-cristobalite SiO₂(101) with 4.9 single silanols per nm²"], "about": "Plane-wave PAW DFT on slabs in VASP 6.6.1, with no zero-point terms. A learned potential proposed the structures, r²SCAN+rVV10 converged them, and any other method is a single point on those. This sort of step missed our check against measurements. Against 4 measured apparent activation energies, of silanes with silica's OH and of water with Al–CH₃, with zero-point terms added, r²SCAN+rVV10 was off by 0.27 eV on average (31% of their mean size), and too low in 2. On the same structures the error was 0.26 eV (30%) in HSE06-D3(BJ), 0.28 eV (33%) in rev-vdW-DF2, 0.48 eV (56%) in RPBE. Of 5 differences over 0.3 eV between those cases, r²SCAN+rVV10 had the right sign in 3, and was off by 0.45 eV (55%) on average. One reference was measured in supercritical CO₂, and one is our slope through two measured rates. No barrier of a metal precursor, or on a nitride, was checked. As a rough test of energies, one molecule's ligand exchanges in r²SCAN+rVV10 released this share of a whole cycle's measured heat, which includes the film's condensation: 72% for Al₂O₃. These checks, and any counts of repeated searches, are from calculations in our DFT code, another code. On our DFT code's structures for 81 cases, VASP's barriers and energies differed from that code's by a mean 0.016 eV in r²SCAN+rVV10 (1.4% of their mean size), by 0.009 eV or less in HSE06-D3(BJ) and RPBE (under 1%), and by 0.031 eV in rev-vdW-DF2 (3%). In the 38 quickest of 64 cases that were repeated whole, r²SCAN+rVV10's values differed by a median 0.013 eV (1%). But three of those searches ended with another path or site, and had values up to fourfold, or 1.5 eV, apart. RPBE has no dispersion term, so can put a state that dispersion binds, as it does a large adsorbed molecule, far too high. The methods' agreement is therefore also counted without it. A value “on a cluster” is a hybrid's on the slab, corrected to the named method on a cluster that is cut from it, and so isn't independent of that hybrid's."}], "members": [{"member": "Si(100)-(2×1), with one H on each dimer atom", "note": "Its value was withheld."}, {"member": "amorphous InGaZnO₄ with 6.9 OH per nm²", "note": "The path rises with no saddle."}, {"member": "hydroxylated monoclinic HfO₂(-111), with 2.3 terminal OH and 2.3 bridging OH per nm²", "note": "Its own record lists a doubt. Its barrier is out of a deeper well, in which a ligand has passed to the surface.", "r²SCAN+rVV10": -0.76, "HSE06-D3(BJ)": -0.95, "rev-vdW-DF2": -0.44, "RPBE": 1.44}, {"member": "hydroxylated α-Al₂O₃(0001), with 15.3 bridging OH per nm²", "note": "Only a part of the step has a saddle."}, {"member": "α-cristobalite SiO₂(101) with 4.9 single silanols per nm²", "r²SCAN+rVV10": 0.17, "HSE06-D3(BJ)": 0.15, "rev-vdW-DF2": 0.25, "RPBE": 1.46, "ωB97M-V on a cluster": 0.24}], "agreement": {"margin": 0.03, "all methods but RPBE and ωB97M-V on a cluster": {"on_each_member's_sign": {"agree": 2, "disagree": 0}, "on_each_pair's_order": {"agree": 1, "disagree": 0}}, "all methods": {"on_each_member's_sign": {"agree": 1, "disagree": 1}, "on_each_pair's_order": {"agree": 0, "disagree": 0, "too_close_to_tell": 1}}, "HSE06-D3(BJ) against r²SCAN+rVV10": {"on_each_member's_sign": {"agree": 2, "disagree": 0}, "on_each_pair's_order": {"agree": 1, "disagree": 0}, "mean_difference": -0.105, "mean_absolute_difference_as_percent_of_the_mean_size": 22.6, "mean_absolute_difference_in_changes_between_members_as_percent_of_their_mean_size": 18.3}, "rev-vdW-DF2 against r²SCAN+rVV10": {"on_each_member's_sign": {"agree": 2, "disagree": 0}, "on_each_pair's_order": {"agree": 1, "disagree": 0}, "mean_difference": 0.2, "mean_absolute_difference_as_percent_of_the_mean_size": 43.0, "mean_absolute_difference_in_changes_between_members_as_percent_of_their_mean_size": 25.8}, "RPBE against r²SCAN+rVV10": {"on_each_member's_sign": {"agree": 1, "disagree": 1}, "on_each_pair's_order": {"agree": 0, "disagree": 0, "too_close_to_tell": 1}, "mean_difference": 1.75, "mean_absolute_difference_as_percent_of_the_mean_size": 375.3, "mean_absolute_difference_in_changes_between_members_as_percent_of_their_mean_size": 97.8}}}, {"quantity": "the adsorption energy, in eV", "methods_and_checks": [{"for": ["Si(100)-(2×1), with one H on each dimer atom"], "about": "Plane-wave PAW DFT on slabs in VASP 6.6.1, with no zero-point terms. A learned potential proposed the structures, r²SCAN+rVV10 converged them, and any other method is a single point on those. This sort of step hasn't been checked against measurements. Where 17 of our saddles' energies from the gas were set against experiments, mostly for small molecules on silicon and metals, r²SCAN+rVV10 was off by 0.38 eV on average (70% of their mean size), and too low in 16. On the same structures the error was 0.30 eV (55%) in rev-vdW-DF2, 0.28 eV (51%) in RPBE. These checks, and any counts of repeated searches, are from calculations in our DFT code, another code. On our DFT code's structures for 81 cases, VASP's barriers and energies differed from that code's by a mean 0.016 eV in r²SCAN+rVV10 (1.4% of their mean size), by 0.009 eV or less in HSE06-D3(BJ) and RPBE (under 1%), and by 0.031 eV in rev-vdW-DF2 (3%). In the 38 quickest of 64 cases that were repeated whole, r²SCAN+rVV10's values differed by a median 0.013 eV (1%). But three of those searches ended with another path or site, and had values up to fourfold, or 1.5 eV, apart. RPBE has no dispersion term, so can put a state that dispersion binds, as it does a large adsorbed molecule, far too high. The methods' agreement is therefore also counted without it."}, {"for": ["amorphous InGaZnO₄ with 6.9 OH per nm²", "hydroxylated monoclinic HfO₂(-111), with 2.3 terminal OH and 2.3 bridging OH per nm²", "hydroxylated α-Al₂O₃(0001), with 15.3 bridging OH per nm²"], "about": "Plane-wave PAW DFT on slabs in VASP 6.6.1, with no zero-point terms. A learned potential proposed the structures, r²SCAN+rVV10 converged them, and any other method is a single point on those. This sort of step missed our check against measurements. Against 4 measured apparent activation energies, of silanes with silica's OH and of water with Al–CH₃, with zero-point terms added, r²SCAN+rVV10 was off by 0.27 eV on average (31% of their mean size), and too low in 2. On the same structures the error was 0.26 eV (30%) in HSE06-D3(BJ), 0.28 eV (33%) in rev-vdW-DF2, 0.48 eV (56%) in RPBE. Of 5 differences over 0.3 eV between those cases, r²SCAN+rVV10 had the right sign in 3, and was off by 0.45 eV (55%) on average. One reference was measured in supercritical CO₂, and one is our slope through two measured rates. No barrier of a metal precursor, or on a nitride, was checked. As a rough test of energies, one molecule's ligand exchanges in r²SCAN+rVV10 released this share of a whole cycle's measured heat, which includes the film's condensation: 72% for Al₂O₃. These checks, and any counts of repeated searches, are from calculations in our DFT code, another code. On our DFT code's structures for 81 cases, VASP's barriers and energies differed from that code's by a mean 0.016 eV in r²SCAN+rVV10 (1.4% of their mean size), by 0.009 eV or less in HSE06-D3(BJ) and RPBE (under 1%), and by 0.031 eV in rev-vdW-DF2 (3%). In the 38 quickest of 64 cases that were repeated whole, r²SCAN+rVV10's values differed by a median 0.013 eV (1%). But three of those searches ended with another path or site, and had values up to fourfold, or 1.5 eV, apart. RPBE has no dispersion term, so can put a state that dispersion binds, as it does a large adsorbed molecule, far too high. The methods' agreement is therefore also counted without it."}, {"for": ["α-cristobalite SiO₂(101) with 4.9 single silanols per nm²"], "about": "Plane-wave PAW DFT on slabs in VASP 6.6.1, with no zero-point terms. A learned potential proposed the structures, r²SCAN+rVV10 converged them, and any other method is a single point on those. This sort of step missed our check against measurements. Against 4 measured apparent activation energies, of silanes with silica's OH and of water with Al–CH₃, with zero-point terms added, r²SCAN+rVV10 was off by 0.27 eV on average (31% of their mean size), and too low in 2. On the same structures the error was 0.26 eV (30%) in HSE06-D3(BJ), 0.28 eV (33%) in rev-vdW-DF2, 0.48 eV (56%) in RPBE. Of 5 differences over 0.3 eV between those cases, r²SCAN+rVV10 had the right sign in 3, and was off by 0.45 eV (55%) on average. One reference was measured in supercritical CO₂, and one is our slope through two measured rates. No barrier of a metal precursor, or on a nitride, was checked. As a rough test of energies, one molecule's ligand exchanges in r²SCAN+rVV10 released this share of a whole cycle's measured heat, which includes the film's condensation: 72% for Al₂O₃. These checks, and any counts of repeated searches, are from calculations in our DFT code, another code. On our DFT code's structures for 81 cases, VASP's barriers and energies differed from that code's by a mean 0.016 eV in r²SCAN+rVV10 (1.4% of their mean size), by 0.009 eV or less in HSE06-D3(BJ) and RPBE (under 1%), and by 0.031 eV in rev-vdW-DF2 (3%). In the 38 quickest of 64 cases that were repeated whole, r²SCAN+rVV10's values differed by a median 0.013 eV (1%). But three of those searches ended with another path or site, and had values up to fourfold, or 1.5 eV, apart. RPBE has no dispersion term, so can put a state that dispersion binds, as it does a large adsorbed molecule, far too high. The methods' agreement is therefore also counted without it. A value “on a cluster” is a hybrid's on the slab, corrected to the named method on a cluster that is cut from it, and so isn't independent of that hybrid's."}], "members": [{"member": "Si(100)-(2×1), with one H on each dimer atom", "note": "Its own record lists a doubt.", "r²SCAN+rVV10": -0.42, "HSE06-D3(BJ)": -0.67, "rev-vdW-DF2": -0.46, "RPBE": 0.35}, {"member": "amorphous InGaZnO₄ with 6.9 OH per nm²", "note": "Its own record lists a doubt. Its path starts with one bond already parted, for which no saddle was located. A deeper minimum, in which a bond had already parted, isn't counted. It lies at whichever site of one amorphous patch its own search chose, so a difference from another member can be that of their sites.", "r²SCAN+rVV10": -1.84, "HSE06-D3(BJ)": -1.89, "rev-vdW-DF2": -1.45, "RPBE": 0.12}, {"member": "hydroxylated monoclinic HfO₂(-111), with 2.3 terminal OH and 2.3 bridging OH per nm²", "note": "Its own record lists a doubt. Its barrier is out of a deeper well, in which a ligand has passed to the surface.", "r²SCAN+rVV10": -1.73, "HSE06-D3(BJ)": -1.96, "rev-vdW-DF2": -1.42, "RPBE": 0.08}, {"member": "hydroxylated α-Al₂O₃(0001), with 15.3 bridging OH per nm²", "note": "Its own record lists a doubt. Its largest rise ends at a product far above its lowest.", "r²SCAN+rVV10": -1.22, "HSE06-D3(BJ)": -1.43, "rev-vdW-DF2": -1.13, "RPBE": 0.74}, {"member": "α-cristobalite SiO₂(101) with 4.9 single silanols per nm²", "r²SCAN+rVV10": -0.6, "HSE06-D3(BJ)": -0.71, "rev-vdW-DF2": -0.51, "RPBE": 0.32, "ωB97M-V on a cluster": -0.73}], "agreement": {"margin": 0.03, "all methods but RPBE and ωB97M-V on a cluster": {"on_each_member's_sign": {"agree": 5, "disagree": 0}, "on_each_pair's_order": {"agree": 9, "disagree": 1}}, "all methods": {"on_each_member's_sign": {"agree": 0, "disagree": 5}, "on_each_pair's_order": {"agree": 6, "disagree": 3, "too_close_to_tell": 1}}, "HSE06-D3(BJ) against r²SCAN+rVV10": {"on_each_member's_sign": {"agree": 5, "disagree": 0}, "on_each_pair's_order": {"agree": 9, "disagree": 1}, "mean_difference": -0.17, "mean_absolute_difference_as_percent_of_the_mean_size": 14.6, "mean_absolute_difference_in_changes_between_members_as_percent_of_their_mean_size": 13.1}, "rev-vdW-DF2 against r²SCAN+rVV10": {"on_each_member's_sign": {"agree": 5, "disagree": 0}, "on_each_pair's_order": {"agree": 9, "disagree": 0, "too_close_to_tell": 1}, "mean_difference": 0.168, "mean_absolute_difference_as_percent_of_the_mean_size": 15.8, "mean_absolute_difference_in_changes_between_members_as_percent_of_their_mean_size": 27.2}, "RPBE against r²SCAN+rVV10": {"on_each_member's_sign": {"agree": 0, "disagree": 5}, "on_each_pair's_order": {"agree": 6, "disagree": 3, "too_close_to_tell": 1}, "mean_difference": 1.48, "mean_absolute_difference_as_percent_of_the_mean_size": 127.7, "mean_absolute_difference_in_changes_between_members_as_percent_of_their_mean_size": 86.1}}}, {"quantity": "the reaction energy, in eV", "methods_and_checks": [{"for": ["Si(100)-(2×1), with one H on each dimer atom"], "about": "Plane-wave PAW DFT on slabs in VASP 6.6.1, with no zero-point terms. A learned potential proposed the structures, r²SCAN+rVV10 converged them, and any other method is a single point on those. This sort of step hasn't been checked against measurements. Where 17 of our saddles' energies from the gas were set against experiments, mostly for small molecules on silicon and metals, r²SCAN+rVV10 was off by 0.38 eV on average (70% of their mean size), and too low in 16. On the same structures the error was 0.30 eV (55%) in rev-vdW-DF2, 0.28 eV (51%) in RPBE. These checks, and any counts of repeated searches, are from calculations in our DFT code, another code. On our DFT code's structures for 81 cases, VASP's barriers and energies differed from that code's by a mean 0.016 eV in r²SCAN+rVV10 (1.4% of their mean size), by 0.009 eV or less in HSE06-D3(BJ) and RPBE (under 1%), and by 0.031 eV in rev-vdW-DF2 (3%). In the 38 quickest of 64 cases that were repeated whole, r²SCAN+rVV10's values differed by a median 0.013 eV (1%). But three of those searches ended with another path or site, and had values up to fourfold, or 1.5 eV, apart. RPBE has no dispersion term, so can put a state that dispersion binds, as it does a large adsorbed molecule, far too high. The methods' agreement is therefore also counted without it."}, {"for": ["amorphous InGaZnO₄ with 6.9 OH per nm²", "hydroxylated monoclinic HfO₂(-111), with 2.3 terminal OH and 2.3 bridging OH per nm²", "hydroxylated α-Al₂O₃(0001), with 15.3 bridging OH per nm²"], "about": "Plane-wave PAW DFT on slabs in VASP 6.6.1, with no zero-point terms. A learned potential proposed the structures, r²SCAN+rVV10 converged them, and any other method is a single point on those. This sort of step missed our check against measurements. Against 4 measured apparent activation energies, of silanes with silica's OH and of water with Al–CH₃, with zero-point terms added, r²SCAN+rVV10 was off by 0.27 eV on average (31% of their mean size), and too low in 2. On the same structures the error was 0.26 eV (30%) in HSE06-D3(BJ), 0.28 eV (33%) in rev-vdW-DF2, 0.48 eV (56%) in RPBE. Of 5 differences over 0.3 eV between those cases, r²SCAN+rVV10 had the right sign in 3, and was off by 0.45 eV (55%) on average. One reference was measured in supercritical CO₂, and one is our slope through two measured rates. No barrier of a metal precursor, or on a nitride, was checked. As a rough test of energies, one molecule's ligand exchanges in r²SCAN+rVV10 released this share of a whole cycle's measured heat, which includes the film's condensation: 72% for Al₂O₃. These checks, and any counts of repeated searches, are from calculations in our DFT code, another code. On our DFT code's structures for 81 cases, VASP's barriers and energies differed from that code's by a mean 0.016 eV in r²SCAN+rVV10 (1.4% of their mean size), by 0.009 eV or less in HSE06-D3(BJ) and RPBE (under 1%), and by 0.031 eV in rev-vdW-DF2 (3%). In the 38 quickest of 64 cases that were repeated whole, r²SCAN+rVV10's values differed by a median 0.013 eV (1%). But three of those searches ended with another path or site, and had values up to fourfold, or 1.5 eV, apart. RPBE has no dispersion term, so can put a state that dispersion binds, as it does a large adsorbed molecule, far too high. The methods' agreement is therefore also counted without it."}, {"for": ["α-cristobalite SiO₂(101) with 4.9 single silanols per nm²"], "about": "Plane-wave PAW DFT on slabs in VASP 6.6.1, with no zero-point terms. A learned potential proposed the structures, r²SCAN+rVV10 converged them, and any other method is a single point on those. This sort of step missed our check against measurements. Against 4 measured apparent activation energies, of silanes with silica's OH and of water with Al–CH₃, with zero-point terms added, r²SCAN+rVV10 was off by 0.27 eV on average (31% of their mean size), and too low in 2. On the same structures the error was 0.26 eV (30%) in HSE06-D3(BJ), 0.28 eV (33%) in rev-vdW-DF2, 0.48 eV (56%) in RPBE. Of 5 differences over 0.3 eV between those cases, r²SCAN+rVV10 had the right sign in 3, and was off by 0.45 eV (55%) on average. One reference was measured in supercritical CO₂, and one is our slope through two measured rates. No barrier of a metal precursor, or on a nitride, was checked. As a rough test of energies, one molecule's ligand exchanges in r²SCAN+rVV10 released this share of a whole cycle's measured heat, which includes the film's condensation: 72% for Al₂O₃. These checks, and any counts of repeated searches, are from calculations in our DFT code, another code. On our DFT code's structures for 81 cases, VASP's barriers and energies differed from that code's by a mean 0.016 eV in r²SCAN+rVV10 (1.4% of their mean size), by 0.009 eV or less in HSE06-D3(BJ) and RPBE (under 1%), and by 0.031 eV in rev-vdW-DF2 (3%). In the 38 quickest of 64 cases that were repeated whole, r²SCAN+rVV10's values differed by a median 0.013 eV (1%). But three of those searches ended with another path or site, and had values up to fourfold, or 1.5 eV, apart. RPBE has no dispersion term, so can put a state that dispersion binds, as it does a large adsorbed molecule, far too high. The methods' agreement is therefore also counted without it. A value “on a cluster” is a hybrid's on the slab, corrected to the named method on a cluster that is cut from it, and so isn't independent of that hybrid's."}], "members": [{"member": "Si(100)-(2×1), with one H on each dimer atom", "note": "Its own record lists a doubt.", "r²SCAN+rVV10": -0.13, "HSE06-D3(BJ)": -0.49, "rev-vdW-DF2": -0.24, "RPBE": 0.51}, {"member": "amorphous InGaZnO₄ with 6.9 OH per nm²", "note": "Its own record lists a doubt. In RPBE another of its products lies lower. A deeper minimum, in which a bond had already parted, isn't counted. It lies at whichever site of one amorphous patch its own search chose, so a difference from another member can be that of their sites.", "r²SCAN+rVV10": -0.67, "HSE06-D3(BJ)": -0.59, "rev-vdW-DF2": -0.35, "RPBE": 1.12}, {"member": "hydroxylated monoclinic HfO₂(-111), with 2.3 terminal OH and 2.3 bridging OH per nm²", "note": "Its own record lists a doubt. Its barrier is out of a deeper well, in which a ligand has passed to the surface.", "r²SCAN+rVV10": -0.61, "HSE06-D3(BJ)": -0.81, "rev-vdW-DF2": -0.38, "RPBE": 0.81}, {"member": "hydroxylated α-Al₂O₃(0001), with 15.3 bridging OH per nm²", "note": "Its own record lists a doubt. Its largest rise ends at a product far above its lowest.", "r²SCAN+rVV10": -0.77, "HSE06-D3(BJ)": -0.96, "rev-vdW-DF2": -0.64, "RPBE": 0.52}, {"member": "α-cristobalite SiO₂(101) with 4.9 single silanols per nm²", "r²SCAN+rVV10": 0.39, "HSE06-D3(BJ)": 0.26, "rev-vdW-DF2": 0.41, "RPBE": 0.91}], "agreement": {"margin": 0.03, "all methods but RPBE": {"on_each_member's_sign": {"agree": 5, "disagree": 0}, "on_each_pair's_order": {"agree": 9, "disagree": 1}}, "all methods": {"on_each_member's_sign": {"agree": 1, "disagree": 4}, "on_each_pair's_order": {"agree": 5, "disagree": 4, "too_close_to_tell": 1}}, "HSE06-D3(BJ) against r²SCAN+rVV10": {"on_each_member's_sign": {"agree": 5, "disagree": 0}, "on_each_pair's_order": {"agree": 9, "disagree": 1}, "mean_difference": -0.16, "mean_absolute_difference_as_percent_of_the_mean_size": 37.4, "mean_absolute_difference_in_changes_between_members_as_percent_of_their_mean_size": 33.2}, "rev-vdW-DF2 against r²SCAN+rVV10": {"on_each_member's_sign": {"agree": 5, "disagree": 0}, "on_each_pair's_order": {"agree": 9, "disagree": 0, "too_close_to_tell": 1}, "mean_difference": 0.118, "mean_absolute_difference_as_percent_of_the_mean_size": 31.5, "mean_absolute_difference_in_changes_between_members_as_percent_of_their_mean_size": 37.4}, "RPBE against r²SCAN+rVV10": {"on_each_member's_sign": {"agree": 1, "disagree": 4}, "on_each_pair's_order": {"agree": 5, "disagree": 4, "too_close_to_tell": 1}, "mean_difference": 1.13, "mean_absolute_difference_as_percent_of_the_mean_size": 220.2, "mean_absolute_difference_in_changes_between_members_as_percent_of_their_mean_size": 116.1}}}]}